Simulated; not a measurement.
{"formula": "PaNpO6", "space_group": "I4/mmm", "property": "refractive index and optical absorption", "method": {"name": "r²SCAN with spin–orbit coupling, by independent particles, with the shift that would give HSE06's gap without the coupling, and without excitons, local fields or phonons", "program": "dft", "known_error": "In our tests it missed 15 measured gaps of compounds of Tl, Pb or Bi by 0.4 eV on average, mostly too low, and eight refractive indices were 4% too high."}, "notes": ["Each transition is smeared by 0.1 eV, which limits how well an onset is placed.", "The remaining notes are on the crystal's structure and ground state.", "Few compounds of Pa have been made, so a missing competing phase is likelier than usual.", "The ground state's two gaps alone don't show whether spin–orbit coupling has inverted the bands.", "Where empty 5f levels set the gap, that in r²SCAN can be far narrower than a hybrid functional's, and we haven't tested it against measurement.", "With spin–orbit coupling a gap in r²SCAN is usually too narrow, unless the bands are inverted, so it needn't be nearer the real one than the gap without."], "values": {"refractive_index_at_long_wavelengths": 2.06, "electronic_permittivity": 4.23, "refractive_index_at_589_nm": 2.15, "refractive_index_at_589_nm_by_polarisation": {"across c": 2.17, "along c": 2.11}, "birefringence_at_long_wavelengths": 0.042, "birefringence_at_589_nm": 0.053, "abbe_number": null, "onset_of_direct_absorption_at_1_per_μm_eV": 2.84, "onset_above_band_gap_eV": 0.59, "onset_of_direct_absorption_at_10_per_μm_eV": 4.15, "direct_absorption_at_589_nm_per_μm": 0, "efficiency_of_an_ideal_solar_cell_0.5_μm_thick_by_direct_absorption_percent": 7.3}, "structure": {"cell": {"a": 5.95, "c": 8.374}, "sites": [["Pa", "2a", 0, 0, 0], ["Np", "2b", 0, 0, 0.5], ["O", "4e", 0, 0, 0.2358], ["O", "8h", 0.2721, 0.2721, 0]], "relaxed_in": "r²SCAN", "starting_structure": "a calculated one from the Alexandria database"}, "ground_state": {"method": "r²SCAN", "program": "dft", "energy_above_hull_meV_per_atom": 91, "magnetic_order": "none"}, "notes_on_the_results": {"notes": ["Every transition is moved up by 1.68 eV, which without the coupling would make the least direct gap 2.69 eV, as in HSE06. The coupling narrows r²SCAN's least direct gap by 0.44 eV, to 0.57 eV, which the shift makes 2.25 eV. It narrows r²SCAN's band gap by 0.44 eV, and the same change turns the 2.69 eV in HSE06 into 2.25 eV.", "Direct absorption that is under 1 per μm, but can still matter in a thick piece, begins at the least direct gap of 2.25 eV.", "Some polarisation reaches 1 per μm at 2.73 eV, and at 3.07 eV all of them do, a spread of 0.34 eV. By axis, it is first reached at 2.73 eV across c and 3.07 eV along c.", "Up to 9 eV, the mean ε₂, smoothed by 0.1 eV, has peaks of 1.1 at 3.6 eV, 4.3 at 5.1 eV, 4.4 at 7.4 eV and 4.9 at 8.5 eV.", "The mean index rises by 0.0898 from 656 to 486 nm, for an Abbe number of 12.8, which doesn't count, since the crystal absorbs at or near those wavelengths.", "Sunlight (AM1.5G) offers 9.8 mA/cm² above the band gap of 2.25 eV, of which a film 500 nm thick on a mirror, with no reflection at its front, absorbs 4.1. With only the radiative loss of a perfect absorber with that gap, a film's efficiency would be 7.3%. That is as uncertain as the absorption near the edge.", "Without the coupling, by the same functional and shift, absorption would reach 1 per μm at 3.87 eV, which is 1.18 eV above its band gap of 2.69 eV; the index at 589 nm would be 2.14; a film's efficiency would be 0.3%.", "With an empty 5f shell, the real absorption can begin far under HSE06's gap. UO₃'s begins about 1 eV under it (Wei et al., Chem. Sci. 16, 6744, 2025), and uranyl salts absorb from 2.5 eV (Skrodzki et al., Sci. Rep. 8, 11629, 2018), though our HSE06 gives UO₂F₂ a gap of 5.0 eV. The shift exceeds the unshifted direct gap with the coupling, so the strength of the absorption near the edge is uncertain. r²SCAN misplaces the f levels of Pa and Np, so the transitions from or to them are unreliable.", "HSE06's own gap with the coupling is 2.09 eV, where this spectrum takes 2.25."]}, "run_times": {"this_property": ["HSE06 single point with band energies (8 atoms, 5×5×5 k-mesh, bands at 4 k-points): 47 s on 16 vCPUs (AMD EPYC).", "r²SCAN+SOC single point with band energies (8 atoms, 75 k-points, with a search for the band edges over many further k-points): 26 s on 16 vCPUs (AMD EPYC).", "r²SCAN+SOC ground state and band symmetries (8 atoms, 4×4×4 k-mesh): 16 s on 16 vCPUs (AMD EPYC).", "r²SCAN+SOC single point with independent-particle optics (8 atoms, 6×6×6 k-mesh, 24×24×24 k-mesh for the optics, 108 empty bands): 9.7 min on 32 vCPUs (AMD EPYC).", "r²SCAN single point with independent-particle optics (8 atoms, 6×6×6 k-mesh, 24×24×24 k-mesh for the optics, 54 empty bands): 1.7 min on 16 vCPUs (AMD EPYC).", "r²SCAN single point with independent-particle optics (8 atoms, 5×5×5 k-mesh, 54 empty bands, k·p interpolation between the k-points): 60 s on 4 vCPUs (AMD EPYC).", "Together these used 6.1 vCPU-hours."]}}